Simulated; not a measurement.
{"formula": "AlPO4", "space_group": "C2", "property": "refractive index and optical absorption", "method": {"name": "r²SCAN by independent particles, moved to HSE06's gap, without excitons, local fields, phonons or spin–orbit coupling", "program": "dft", "known_error": "In our tests on 54 crystals with direct gaps over 1.2 eV, it missed the refractive index measured below the gap by 3% on average, while Abbe numbers were about a quarter too high, and absorption near the edge was often only half the measured."}, "notes": ["The onsets share the error of HSE06's gap. In our tests on 19 crystals other than halides to which it gave over 6 eV, HSE06 missed the measured gap, mostly an edge of absorption, by 0.65 eV on average, and was usually too narrow.", "The remaining notes are on the crystal's structure and ground state.", "A real form can lie above another if it is made at high pressure or temperature. DFT can also misrank two forms, as r²SCAN puts rutile above anatase, and hcp Co above bcc.", "The gap in r²SCAN is typically 20 to 30% too narrow, by our tests."], "caution": "The crystal's structure or ground state is in some doubt; see the notes after the results.", "structure": {"cell": {"a": 16.667, "b": 5.137, "c": 13.603, "beta": 91.35}, "sites": [["Al", "4c", 0.0494, 0, 0.2315], ["Al", "4c", 0.1483, 0.3942, 0.537], ["Al", "4c", 0.1679, 0.512, 0.9148], ["P", "4c", 0.054, 0.5002, 0.731], ["P", "4c", 0.146, 1.0114, 0.0391], ["P", "4c", 0.1649, 0.8946, 0.4129], ["O", "4c", 0.014, 0.3169, 0.2419], ["O", "4c", 0.0262, 0.7815, 0.7413], ["O", "4c", 0.0809, 0.9497, 0.1121], ["O", "4c", 0.0772, 0.4512, 0.6249], ["O", "4c", 0.1401, 0.6189, 0.4414], ["O", "4c", 0.1322, 0.0848, 0.4888], ["O", "4c", 0.1337, 0.2877, 1.0001], ["O", "4c", 0.1272, 0.4536, 0.7986], ["O", "4c", 0.1313, 0.9569, 0.3109], ["O", "4c", 0.1399, 0.8215, 0.9528], ["O", "4c", 0.2283, 0.987, 0.0908], ["O", "4c", 0.2438, 0.4171, 0.5902]], "relaxed_in": "r²SCAN", "starting_structure": "a measured one from the Crystallography Open Database"}, "values": {"refractive_index_at_long_wavelengths": 1.43, "electronic_permittivity": 2.03, "refractive_index_at_589_nm": 1.43, "birefringence_at_long_wavelengths": 0.001, "birefringence_at_589_nm": 0.001, "abbe_number": 88, "onset_of_direct_absorption_at_1_per_μm_eV": 8.97, "onset_above_band_gap_eV": 1.54, "onset_of_direct_absorption_at_10_per_μm_eV": 9.53, "direct_absorption_at_589_nm_per_μm": 0, "efficiency_of_an_ideal_solar_cell_0.5_μm_thick_by_direct_absorption_percent": 0.0}, "measured": ["Measured on AlPO4 (P3221): electronic permittivity 2.35 (along c, optical value quoted from Weber's handbook).", "Measured on AlPO4 (P3221): electronic permittivity 2.32 (in the basal plane, optical value quoted from Weber's handbook).", "Measured on AlPO4 (berlinite, P3121): refractive index 1.524 (at 589 nm).", "Measured on AlPO4 (cristobalite type): refractive index 1.465 (at 589 nm)."], "ground_state": {"method": "r²SCAN", "program": "dft", "energy_above_hull_meV_per_atom": 14, "magnetic_order": "none"}, "notes_on_the_results": {"notes": ["Every transition is moved up by 1.09 eV, which makes the least direct gap 7.47 eV, as in HSE06. The band gap in HSE06 is 7.43 eV, and without phonons nothing is absorbed between the two.", "The transition across r²SCAN's least direct gap, at Γ, is forbidden or nearly so: its Kane energy 2|p|²/m is under 0.01 eV. The first transition at that point whose mean Kane energy is 1 eV or more lies 1.76 eV higher.", "Direct absorption that is under 1 per μm, but can still matter in a thick piece, begins at the least direct gap of 7.47 eV.", "The polarisations' onsets lie close together: their spread, from where one reaches 1 per μm to where all do, is 0.07 eV.", "Up to 14 eV, the mean ε₂, smoothed by 0.1 eV, has a peak of 2.5 at 11.9 eV.", "The remaining notes are on the crystal's structure and ground state.", "The crystal's relaxation moved far from the starting structure.", "The crystal lies 14 meV per atom above another structure of this formula, a measured one (COD 9010367) in space group P3_121."]}, "run_times": {"this_property": ["HSE06 single point with band energies (36 atoms, 15 k-points, bands at 5 k-points): 39 s on 16 vCPUs (AMD EPYC).", "r²SCAN single point with independent-particle optics (36 atoms, 40 k-points, 20-point k-mesh for the optics, 223 bands, k·p interpolation between the k-points): 60 s on 16 vCPUs (AMD EPYC).", "r²SCAN single point with independent-particle optics (36 atoms, 40 k-points, 1 k-point for the optics, 80 empty bands): 31 s on 16 vCPUs (Intel Xeon).", "Together these used 35 vCPU-minutes."]}}